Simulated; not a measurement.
{"formula": "YCuOSe", "space_group": "P4/nmm", "property": "point defect", "of": {"defect": "Se on O's site"}, "method": {"name": "DD-RSH-CAM supercell at one k-point, with the atoms held where r²SCAN left them after a search in PBEsol, and corrected for its size", "program": "VASP 6.6.1, with our DFT code for the band gap and the permittivities, and pydefect 0.10.1 for the correction"}, "notes": ["Charges from +2 to −2 were calculated, in a supercell of 64 atoms whose images lie 11.0 Å apart. There, at one mean-value k-point, away from Γ, VASP relaxed 14 defect structures with PBEsol, and then, with r²SCAN, the best at each charge that the defect held. A relaxation stops, often at its first step in the second functional, once it is predicted to gain under 4 meV more in the first or 8 meV in the second, and that gain is counted. One that runs out of steps may have up to 50 meV left. The size correction (after Kumagai and Oba) uses a static permittivity of 14 to 21 by axis.", "An electron that might trap itself beside it wasn't sought. Only the nearest neighbours are listed, so longer bonds may be left out.", "The remaining notes are on the crystal's structure and ground state.", "r²SCAN puts Cu's and Ag's filled d levels too high, so such a compound's gap is typically 0.6 to 1.1 eV too narrow, and can close."], "caution": "Some of these results are doubtful; see the notes after them.", "values": {"host_band_gap_eV": 3.01, "stable_charges": [0], "transition_levels": []}, "structure": {"origin_choice": 2, "cell": {"a": 3.872, "c": 8.737}, "sites": [["Y", "2c", 0.25, 0.25, 0.3723], ["Cu", "2a", 0.75, 0.25, 0], ["O", "2b", 0.75, 0.25, 0.5], ["Se", "2c", 0.25, 0.25, 0.8185]], "relaxed_in": "r²SCAN", "starting_structure": "a calculated one from the Materials Cloud three-dimensional crystals database, as copied in the data set Massive Atomic Diversity"}, "ground_state": {"method": "r²SCAN", "program": "our DFT code", "energy_above_hull_meV_per_atom": 13, "magnetic_order": "none"}, "notes_on_the_results": {"notes": ["VASP then ran DD-RSH-CAM on three of the defect's structures and on the perfect cell, with the atoms held. Those are the states that were stable in r²SCAN or might become so, and the hybrid hasn't tested any other charge. The valence-band top is the perfect cell's highest level, moved by r²SCAN's step from its k-point to the true top, and the gap of 3.0 eV is DD-RSH-CAM's by our DFT code. DD-RSH-CAM's share of exact exchange falls from 100% at short range to 14% at long range, which is the inverse of the crystal's electronic permittivity, and is half way between at 0.4 Å. In our tests DD-RSH-CAM gives Cu₂O its measured gap, but makes those of CuCl, CuBr and CuI 0.5 to 0.8 eV too wide.", "The defect is neutral at every Fermi level, with no level found in the gap. No positive state was found to be stable in the gap. No negative state was found to be stable in the gap (though the crossing (0/−2) lies only 0.04 eV inside the conduction band).", "Counting from the valence-band top, the study from r²SCAN's energies, in HSE06's gap of 2.4 eV, has no level in the gap.", "At a charge of 0, it has 4 Y at 2.56 Å and 4 O at 2.81 to 2.84 Å, where O had 4 Y at 2.23 Å and 4 O at 2.74 Å.", "At a charge of −1, DD-RSH-CAM leaves a force of 0.7 eV/Å, net of any in the perfect cell, on an atom of a localised state that misses being stable by 0.25 eV, so that state might gain up to some tenths of an eV by relaxing."], "on_the_method": {"known_error": "This sort of defect wasn't checked systematically, but donors' levels deeper than 0.1 eV were 0.4 eV from measured ones on average, and anion vacancies' 0.2 eV."}}, "run_times": {"this_property": ["Our DFT code, r²SCAN DFPT permittivity and Born charges with their ground state (8 atoms, 100 k-points, further k-points of its own for the field's response): 45 s on 4 vCPUs (AMD EPYC).", "Our DFT code, RPA@r²SCAN dielectric matrix at one q-point with its ground state (8 atoms, 4 k-points, 1,175 empty bands, 150 eV screening cutoff): 13 s on 16 vCPUs (AMD EPYC).", "Our DFT code, DD-RSH-CAM single point (8 atoms, 72 k-points): 24 s on 16 vCPUs (AMD EPYC).", "Our DFT code, DD-RSH-CAM's screened stand-in single point with band energies (8 atoms, 72 k-points, bands at 1 k-point): 32 s on 16 vCPUs (AMD EPYC).", "Our DFT code, r²SCAN single point (8 atoms, 72 k-points): 7 s on 4 vCPUs (AMD EPYC).", "Our DFT code, HSE06 single point with band energies (8 atoms, 72 k-points, bands at 1 k-point): 24 s on 16 vCPUs (AMD EPYC).", "Our DFT code, r²SCAN single point with band energies (8 atoms, 128 k-points, bands at 4 k-points): 8 s on 4 vCPUs (AMD EPYC).", "Our DFT code, r²SCAN DFPT Γ-point phonons, permittivity and Born charges with their ground state (8 atoms, 100 k-points, further k-points of its own for the field's response): 24 s on 16 vCPUs (AMD EPYC).", "pydefect, finite-size charge corrections, 15 runs: 2 to 3 s each on 4 vCPUs (AMD EPYC), summing to 37 s.", "Its runs, timed or not, include those on the perfect crystal, and the semilocal search for the defect's structures."]}}